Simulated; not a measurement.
{"formula": "GeO2", "space_group": "P4_2/mnm", "property": "Seebeck coefficient against doping and temperature", "of": {"carriers": "electrons"}, "method": {"name": "Boltzmann equation at a constant relaxation time, on r²SCAN's bands with spin–orbit coupling", "program": "The DFT code and BoltzTraP2 26.3.1", "known_error": "In our only tests with gaps over 1 eV in r²SCAN, on three oxides and TiCoSb, whose gaps reach 2.2 eV, it fell short of all 14 measured coefficients, typically by a third."}, "notes": ["BoltzTraP2 interpolated the bands from 118 k-points that symmetry leaves distinct, and misses further points near the edges by about 1 meV.", "Each mass is that of one parabolic band with as many electrons and the same conductivity or Seebeck coefficient.", "The values without an axis are for grains of all orientations side by side.", "While one sign of carrier conducts, the coefficient depends on how the relaxation time changes with energy, and not on its length. The second set of values has scattering in proportion to the density of states, which in doped crystals missed measurements by more, nearly always falling short, and sometimes had the wrong sign.", "The highest power factor is sought among the dopings of 10¹⁷ to 10²¹ per cm³ that give the coefficient the carriers' own sign, and leave the Fermi level within 0.5 eV of the gap.", "Doping only moves the Fermi level in the static crystal's bands, which is crude at 10²¹ per cm³. Phonon drag and polarons are left out, and whether the crystal can be so doped or so heated isn't calculated.", "The remaining notes are on the crystal's structure and ground state.", "The gap in r²SCAN is typically 20 to 30% too narrow, by our tests."], "caution": "Some of these results are doubtful; see the notes after them.", "values": {"net_doping_per_cm3": [1e+18, 1e+19, 1e+20, 1e+21], "seebeck_coefficient_microvolt_per_K": {"300 K": [-324, -144, -39, null], "600 K": [-414, -223, -76, null], "900 K": [-468, -274, -108, null]}, "seebeck_coefficient_with_scattering_by_density_of_states_microvolt_per_K": {"300 K": [-276, -106, -21, null], "600 K": [-364, -177, -45, null], "900 K": [-416, -224, -68, null]}, "seebeck_coefficient_by_axis_microvolt_per_K": {"a": {"300 K": [-324, -144, -39, null], "600 K": [-414, -223, -76, null], "900 K": [-468, -274, -108, null]}, "c": {"300 K": [-324, -144, -39, null], "600 K": [-414, -223, -76, null], "900 K": [-468, -274, -108, null]}}, "conductivity_over_relaxation_time_1e18_per_ohm_m_s": {"300 K": [0.1, 1.0, 9.2, null], "600 K": [0.1, 0.99, 9.1, null], "900 K": [0.097, 0.96, 8.9, null]}, "conductivity_over_relaxation_time_by_axis_1e18_per_ohm_m_s": {"a": {"300 K": [0.096, 0.94, 8.4, null], "600 K": [0.092, 0.91, 8.3, null], "900 K": [0.089, 0.88, 8.2, null]}, "c": {"300 K": [0.12, 1.2, 11, null], "600 K": [0.12, 1.1, 11, null], "900 K": [0.11, 1.1, 10, null]}}, "fermi_level_above_the_conduction_band_bottom_eV": {"300 K": [-0.03, 0.05, 0.27, null], "600 K": [-0.12, 0.02, 0.27, null], "900 K": [-0.23, -0.04, 0.25, null]}, "conductivity_mass_in_electron_masses": {"300 K": [0.27, 0.28, 0.31, null], "600 K": [0.28, 0.28, 0.31, null], "900 K": [0.29, 0.29, 0.32, null]}, "seebeck_mass_in_electron_masses": {"300 K": [0.27, 0.27, 0.28, null], "600 K": [0.27, 0.27, 0.28, null], "900 K": [0.27, 0.28, 0.28, null]}, "highest_power_factor_over_relaxation_time_1e10_W_per_m_K2_s": {"300 K": 2.1, "600 K": 5.9, "900 K": 11}, "doping_at_that_power_factor_per_cm3": {"300 K": 1e+19, "600 K": 3e+19, "900 K": 7e+19}, "seebeck_coefficient_at_that_power_factor_microvolt_per_K": {"300 K": -134, "600 K": -134, "900 K": -134}, "gap_of_these_bands_eV": 2.52}, "structure": {"cell": {"a": 4.411, "c": 2.87}, "sites": [["Ge", "2a", 0, 0, 0], ["O", "4f", 0.306, 0.306, 0]], "relaxed_in": "r²SCAN", "starting_structure": "a measured one from the Crystallography Open Database"}, "ground_state": {"method": "r²SCAN", "program": "dft", "energy_above_hull_meV_per_atom": 0, "magnetic_order": "none"}, "notes_on_the_results": {"notes": ["The bands have a gap of 2.52 eV, against a gap of 2.51 eV without spin–orbit coupling.", "Within 0.3 eV of their bottom, the conduction bands have minima at Γ (one valley).", "A null Seebeck coefficient at one doping is where the Fermi level would lie over 0.5 eV beyond the gap, which wasn't calculated."]}, "run_times": {"this_property": ["r²SCAN+SOC single point with band energies, 3 runs (6 atoms, 160 k-points): from 20 s (bands at 19 k-points) to 29 s (bands at 80 k-points) on 4 vCPUs, summing to 74 s.", "BoltzTraP2, band interpolation and Boltzmann transport (6 atoms, 4 bands, 118 irreducible k-points): 7 s on 4 vCPUs (AMD EPYC).", "BoltzTraP2, band interpolation and search for valleys (6 atoms, 4 bands, 118 irreducible k-points): 4 s on 4 vCPUs (AMD EPYC).", "Together these used 5.7 vCPU-minutes."]}}